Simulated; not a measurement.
{"formula": "PON", "space_group": "I2_12_12_1", "property": "lattice thermal conductivity", "of": {"temperature_K": 300}, "method": {"name": "the phonons' Boltzmann equation with three-phonon, four-phonon and isotope scattering, and wave-like tunnelling between branches, on forces from r²SCAN", "program": "The DFT code, phono3py 4.13 and FourPhonon 1.3, with our own scripts for the force constants", "known_error": "In our test of r²SCAN near 300 K on 44 crystals that are bonded in three dimensions, it lay typically 13% above single crystals' measured values and 50% above polycrystals', and one in ten was off by a factor of 2."}, "notes": ["The conductivity is a mean over directions, for the perfect lattice as it is at 0 K, whether or not that survives to this temperature.", "The force constants were fitted to the forces in 244 randomly displaced supercells, with Born charges found by perturbation theory with r²SCAN.", "The strongest bonds set the cubic forces' share, which says little of a loosely held atom.", "The carriers' medians are weighted by the heat that each mode carries, and that of the free path needn't be the product of the other two. These medians follow whichever modes still carry the heat, so more scattering can raise them.", "Branches are counted from the lowest at each wavevector.", "The phonons' mesh has 2,002 wavevectors, and a listed mode's share of the heat is that of all its equivalent wavevectors together. The modes nearest Γ also stand for the longer waves that the mesh misses, so their shares, and those of the lowest frequencies, depend on the mesh.", "The grains' walls are taken to scatter every phonon. The values by axis within one grain include tunnelling.", "The crystal is taken as perfectly ordered, and any mixing of its elements on one kind of site, as in a solid solution, would usually lower the conductivity, and greatly if their masses differ widely.", "Wavevectors q are in the reciprocal axes of the conventional cell.", "The remaining notes are on the crystal's structure and ground state.", "The gap in r²SCAN is typically 20 to 30% too narrow, by our tests."], "values": {"conductivity_W_per_m_K": 56, "conductivity_by_axis_W_per_m_K": {"a": 55, "b": 63, "c": 50}, "isotopically_pure_conductivity_W_per_m_K": 56, "conductivity_in_100_nm_grains_W_per_m_K": 31, "conductivity_by_axis_within_one_100_nm_grain_W_per_m_K": {"a": 30, "b": 36, "c": 27}, "frequency_below_which_heat_is_carried_in_100_nm_grains_cm-1": {"50%": 167, "90%": 358}, "percent_of_heat_by_the_lowest_three_branches_in_100_nm_grains": 80, "lattice_thermal_diffusivity_mm2_per_s": 31, "isochoric_heat_capacity_MJ_per_m3_K": 1.83, "heat_carriers": {"median_free_path_nm": 58, "median_speed_km_per_s": 5.3, "median_lifetime_ps": 10, "percent_of_heat_capacity_that_carries_half_the_heat": 5.4}, "frequency_below_which_heat_is_carried_cm-1": {"50%": 129, "90%": 293}, "percent_of_heat_by_frequency_cm-1": {"0 to 50": 12, "50 to 100": 24, "100 to 150": 24, "150 to 200": 16, "200 to 250": 9, "250 to 300": 5, "300 to 350": 3, "350 to 400": 2, "over 400": 4}, "percent_of_heat_by_branch": {"1": 22, "2": 33, "3": 33, "4": 3, "5": 3, "6": 2, "7 to 18": 4}, "modes_that_carry_the_most_heat": [{"branch": 3, "at": "q = (0, 0, 1/7)", "equivalent_wavevectors": 2, "frequency_cm-1": 52, "speed_km_per_s": 7.7, "lifetime_ps": 160, "percent_of_heat": 2.0}, {"branch": 3, "at": "q = (1/13, 0, 0)", "equivalent_wavevectors": 2, "frequency_cm-1": 41, "speed_km_per_s": 7.0, "lifetime_ps": 240, "percent_of_heat": 1.9}, {"branch": 2, "at": "q = (1/13, 1/11, 0)", "equivalent_wavevectors": 4, "frequency_cm-1": 46, "speed_km_per_s": 5.8, "lifetime_ps": 130, "percent_of_heat": 1.4}, {"branch": 3, "at": "q = (0, 1/11, 0)", "equivalent_wavevectors": 2, "frequency_cm-1": 47, "speed_km_per_s": 7.3, "lifetime_ps": 130, "percent_of_heat": 1.4}, {"branch": 2, "at": "q = (1/13, 1/11, 1/7)", "equivalent_wavevectors": 8, "frequency_cm-1": 59, "speed_km_per_s": 5.4, "lifetime_ps": 74, "percent_of_heat": 1.2}, {"branch": 3, "at": "q = (1/13, 1/11, 0)", "equivalent_wavevectors": 4, "frequency_cm-1": 51, "speed_km_per_s": 6.7, "lifetime_ps": 86, "percent_of_heat": 1.2}, {"branch": 3, "at": "q = (1/13, 0, 1/7)", "equivalent_wavevectors": 4, "frequency_cm-1": 70, "speed_km_per_s": 7.6, "lifetime_ps": 60, "percent_of_heat": 1.1}, {"branch": 2, "at": "q = (0, 1/11, 1/7)", "equivalent_wavevectors": 4, "frequency_cm-1": 46, "speed_km_per_s": 5.1, "lifetime_ps": 100, "percent_of_heat": 0.9}], "heat_capacity_weighted_anharmonic_linewidth_percent_of_frequency": 0.64, "cubic_forces_at_classical_thermal_displacements_percent_of_harmonic": 12, "four_phonon_percent_of_heat_carrying_phonons_scattering": 7, "tunnelling_percent_of_conductivity": 0}, "structure": {"cell": {"a": 4.449, "b": 4.777, "c": 7.024}, "sites": [["P", "4c", 0, 0.25, 0.1391], ["O", "4b", 0.25, 0.3749, 0], ["N", "4a", 0.144, 0, 0.25]], "relaxed_in": "r²SCAN", "starting_structure": "a calculated one from the Materials Project"}, "ground_state": {"method": "r²SCAN", "program": "dft", "energy_above_hull_meV_per_atom": 0, "magnetic_order": "none"}, "notes_on_the_results": {"notes": ["The conductivity would be 9% higher without four-phonon scattering, and 2% lower in the relaxation-time approximation.", "Our own correction for the longest sound waves, which phono3py's mesh samples poorly, gives 7% of the conductivity.", "By the fitted force constants, the lowest optical mode at Γ is 229 cm⁻¹, with 82% of its kinetic energy on N and 17% on O; and the lowest mode of the waves that double the cell, at the zone-boundary point q = (0, 0, 1), is 75 cm⁻¹, with 61% of its kinetic energy on N and 29% on P. A mode can be low because its atoms are heavy, so these shares needn't show which atom is held most loosely.", "A separate calculation of its harmonic spectrum, by frozen waves, found no imaginary mode at its own wavevectors."]}, "run_times": {"this_property": ["Drawing of randomly displaced supercells: 1 s on 4 vCPUs (Intel Xeon).", "r²SCAN single point, 248 runs: from 3 s (18 atoms, 9 k-points) to 15 s (30 atoms, 12 k-points) on 4 vCPUs (AMD EPYC), summing to 31 min.", "r²SCAN DFPT permittivity and Born charges with their ground state (6 atoms, 5×5×5 k-mesh, further k-points of its own for the field's response): 10 s on 4 vCPUs (AMD EPYC).", "phono3py and FourPhonon, phonon Boltzmann transport with three-phonon scattering and randomly sampled four-phonon processes, after a fit of force constants to given forces (6 atoms, 2,002 three-phonon q-points): 4.5 min on 16 vCPUs (AMD EPYC).", "Together these used 3.3 vCPU-hours."]}}